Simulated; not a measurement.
{"formula": "CaRh2P2", "space_group": "P-3m1", "property": "Bader charges", "method": {"name": "r²SCAN, with Bader's analysis of the density", "program": "our DFT code", "known_error": "In our tests on over 100 crystals, our DFT code's and VASP's mean charges of an element differed by 0.01 e in the median, and by about 0.3 e at most, in perchlorates, where our DFT code's match a calculation with all the electrons."}, "notes": ["A Bader charge is not an oxidation state: in a salt it's usually smaller, and in an alloy it also counts how the atoms share the space.", "Our own script averages the atoms' charges, and gives any maximum of the density on a bond between two like atoms of a non-metal or metalloid to those atoms.", "Electrons between the atoms, as in an electride, count as an atom's unless the density has a maximum there."], "values": {"mean_charges_e": {"Ca": 1.4, "Rh": -0.23, "P": -0.47}, "mean_basin_volumes_Å3": {"Ca": 13.1, "Rh": 18.4, "P": 19.0}}, "structure": {"cell": {"a": 3.898, "c": 6.681}, "sites": [["Ca", "1a", 0, 0, 0], ["Rh", "2d", "1/3", "2/3", 0.3659], ["P", "2d", "1/3", "2/3", 0.7159]], "relaxed_in": "r²SCAN", "starting_structure": "a calculated one from the Open Quantum Materials Database"}, "ground_state": {"method": "r²SCAN", "program": "our DFT code", "energy_above_hull_meV_per_atom": 49, "magnetic_order": "none"}, "notes_on_the_results": {"notes": ["The remaining notes are on the crystal's structure and ground state.", "The crystal lies 49 meV per atom above another structure of this formula, one built by analogy with a form of CaIr₂P₂, in space group P3_221."]}, "run_times": {"this_property": ["Our DFT code, r²SCAN single point with Bader charges (5 atoms, 1,352 k-points): 41 s on 4 vCPUs (Intel Xeon)."]}}